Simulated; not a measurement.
{"formula": "MnP2O6", "space_group": "C2/c", "property": "surface energy and band edges", "of": {"face": "(0 0 1)", "terminations": ["2 O, with O at 0.19 Å and P at 0.34 Å beneath it as cut", "2 O, with O at 0.20 Å and P at 0.57 Å beneath it as cut"]}, "method": {"name": "r²SCAN+U (U = 1.7 eV on Mn) on a slab, with HSE06 for the band edges that are marked so", "program": "dft", "known_error": "Magnets with a gap are untested, and on ten faces of other crystals ionisation energies were on average 0.8 eV too low in r²SCAN and 0.4 eV off in HSE06, and up to 1.7 and 1.1 too low. No slab in those tests had a U."}, "notes": ["The cut parts groups that share a corner in the crystal, and leaves the bridging O on only one of them. Such a face may bond again in a way that wasn't found, and lie much lower.", "The slab was started in the crystal's magnetic order, and no other was tried at the face.", "The band edges are the crystal's own, and leave out the face's states in the gap, which either side may hold.", "The moments are sizes, for each element's outermost atoms, however deep those lie. Each is within a sphere whose radius is about 0.4 of its atom's shortest bond, so a change in that bond at the face changes the value by that alone.", "The cut breaks 7.8 Mn–O (2.08 to 2.28 Å) and 3.9 P–O (1.60 Å) bonds per nm², for the two new faces together.", "The slab's two sides differ, so its energy and stress are their means, and any pair of numbers is in the order of the terminations.", "With a U, the d or f electrons at a face may have several states, and no other was sought.", "The slab is bare and stoichiometric. A learned potential (PET-OMat) chose its cut and starting positions, from which r²SCAN+U relaxed it, with its middle held. A reconstruction may have been missed.", "The remaining notes are on the crystal's structure and ground state.", "In our tests on oxides of divalent Mn or Ni, the gap in r²SCAN with a U was mostly too narrow, by up to 1.8 eV.", "r²SCAN+U can choose the wrong magnetic order, or give one to a crystal that really has none."], "caution": "Some of these results are doubtful; see the notes after them.", "values": {"mean_surface_energy_J_per_m2": 0.8, "ionisation_energy_eV": [7.25, 7.77], "electron_affinity_eV": [2.8, 3.33], "ionisation_energy_hse06_eV": [7.98, 8.51], "electron_affinity_hse06_eV": [2.43, 2.96], "empty_surface_states_below_conduction_bottom_eV": 0.37, "mean_tensile_surface_stress_averaged_over_directions_N_per_m": -0.1, "outer_atoms_move_out_from_slab_middle_A": [{"O": {"least": -0.82, "greatest": -0.04}}, {"O": {"least": -0.21, "greatest": 0.9}}], "moment_within_spheres_of_topmost_atoms_μB": [{"Mn": 4.08}, {"Mn": 4.05}], "their_moment_within_spheres_in_the_crystal_μB": [{"Mn": 4.22}, {"Mn": 4.24}]}, "structure": {"cell": {"a": 12.113, "b": 8.47, "c": 10.245, "beta": 119.44}, "sites": [["Mn", "4c", 0.25, 0.25, 0], ["Mn", "4e", 0, 0.5442, 0.25], ["P", "8f", 0.0091, 0.2335, 0.4782], ["P", "8f", 0.1938, 0.0069, 0.6943], ["O", "8f", 0.0343, 0.372, 0.4104], ["O", "8f", 0.0455, 0.257, 0.9189], ["O", "8f", 0.0792, 0.1128, 0.1525], ["O", "8f", 0.1378, 0.1354, 0.563], ["O", "8f", 0.2045, 0.423, 0.8229], ["O", "8f", 0.2282, 0.0775, 0.8406]], "relaxed_in": "r²SCAN+U (U = 1.7 eV on Mn)", "starting_structure": "a measured one from the Crystallography Open Database", "slab": {"atoms": 108, "thickness_A": 26.8, "surface_cell": {"a": 7.39, "b": 7.39, "gamma": 110.1}}}, "ground_state": {"method": "r²SCAN+U", "program": "dft", "energy_above_hull_meV_per_atom": 0, "magnetic_order": "ferrimagnetic", "kind_of_order_is_decided_in_this_method": false}, "notes_on_the_results": {"notes": ["Relaxing moves O atoms by up to 2.2 Å, so the values are of a face that has rearranged, and may no longer end as it was cut.", "The remaining notes are on the crystal's structure and ground state.", "The magnetic order is undecided, since the lowest states are too close to rank with confidence.", "The gap depends on the order: in r²SCAN+U and on the same k-points, another state, with opposed spins and no net moment, has a gap that is 0.14 eV wider."]}, "run_times": {"this_property": ["The learned potential PET-OMat, first guess at the structure, which DFT may not use (36 atoms): 14 s on 4 vCPUs (AMD EPYC).", "The learned potential PET-OMat, screening and relaxations of candidate slabs, 5 runs: from 2.2 min (at most 96 atoms, 1 face) to 30 min (at most 200 atoms, 10 faces) on 16 vCPUs (AMD EPYC), summing to 49 min.", "r²SCAN+U single point, 3 runs (9 k-points, spin-polarised, cell with vacuum): from 5 s (72 atoms) to 7 s (108 atoms) on one H100 GPU, summing to 18 s.", "r²SCAN+U single point, 4 runs (spin-polarised): from 16 s (36 atoms, 36 k-points) to 1.8 min (108 atoms, 9 k-points, cell with vacuum) on 16 vCPUs (AMD EPYC), summing to 3.7 min.", "r²SCAN+U single point (36 atoms, 3×3×3 k-mesh, spin-polarised): 64 s on 4 vCPUs (Intel Xeon Platinum 8259CL).", "r²SCAN+U relaxation in a fixed cell, 3 runs (spin-polarised, cell with vacuum): from 2.2 min (108 atoms, 6 k-points, 7 steps) to 3.1 min (72 atoms, 9 k-points, 15 steps) on 16 vCPUs, summing to 7.7 min.", "r²SCAN+U single point with band energies, 3 runs (108 atoms, spin-polarised, cell with vacuum): from 4.3 min (9 k-points, bands at 20 k-points) to 5.0 min (9 k-points, bands at 17 k-points) on 16 vCPUs (AMD EPYC), summing to 14 min.", "HSE06 single point (36 atoms, 16 k-points, spin-polarised): 38 s on 16 vCPUs (AMD EPYC).", "r²SCAN+U single point with band energies (36 atoms, 16 k-points, bands at 1 k-point, spin-polarised): 42 s on 4 vCPUs (AMD EPYC).", "r²SCAN+U single point with band energies (36 atoms, 18 k-points, bands at 1 k-point, spin-polarised): 15 s on 16 vCPUs (AMD EPYC).", "HSE06 single point, unfinished (72 atoms, 4 k-points, spin-polarised, cell with vacuum): 15 h on 16 vCPUs (AMD EPYC).", "r²SCAN+U relaxation in a fixed cell, 3 runs (spin-polarised, cell with vacuum): from 67 s (72 atoms, 4 k-points, 7 steps) to 4.4 min (108 atoms, 9 k-points, 9 steps) on 16 vCPUs (AMD EPYC), summing to 7.5 min.", "r²SCAN+U single point, 11 runs (spin-polarised): from 15 s (36 atoms, 30 k-points) to 11 min (108 atoms, 48 k-points, cell with vacuum) on 16 vCPUs (AMD EPYC), summing to 24 min.", "HSE06 single point, 2 runs (72 atoms, 4 k-points, spin-polarised, cell with vacuum): 2.6 to 4.4 min each on 16 vCPUs (AMD EPYC).", "Together these used 271 vCPU-hours and 18 s of an H100.", "These runs were for 4 cuts of its faces together."]}}